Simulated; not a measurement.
{"material": "amorphous SiO₂/largely crystalline HfO₂ with an oxide layer of 75% Lu and 25% Ti", "family": "dipole layers between amorphous silica and largely crystalline hafnia", "design": {"dopant": "Lu", "codopant": "Ti", "share": 25}, "added_cations_1e14_per_cm2": {"Lu": 5.44, "Ti": 1.81}, "method": "Learned potentials made this structure. NEP89 quenched the two films, and PET-MAD relaxed them, and then, with every mass set to 25 u, melted the middle of the stack at 5000 K, held it at 3200 K for 4.5 ps, cooled it to 1400 K in 9 ps and then to 100 K, and relaxed it. r²SCAN at 500 eV (PAW, Γ point, dipole correction) then relaxed it for up to 12 steps, towards 0.12 eV/Å. Atoms tagged 0 stayed where the potentials put them, and those tagged 2 moved as one body. The undoped stacks' and crystalline oxides' values were calculated beforehand in the DFT code, with the same PAW files. A threshold shift is the vacuum step of a blank, which is the same stack with a layer of HfO₂, less this stack's.", "check_against_measurements": "This method missed its check: for six elements, differences between mean shifts were 0.32 V off, where 0.25 was allowed and predicting no change gives 0.44. That supports a large change's direction, and not its size. The other quantities are unchecked. No measured shift was compared for Lu. Measured with Ti alone, in other stacks: about +0.25 V for 1 nm of its oxide (Maeng et al., Applied Physics Letters 96, 082905, 2010).", "limits": "There is no silicon channel, gate metal or fixed charge, and the layer was put at the interface by hand. The potentials have no explicit long-range electrostatics. PET-MAD's energies favour large dipoles more than r²SCAN's do, so it probably exaggerates differences between layers. The slab's free faces can set its gap. The melt's height is fixed by an assumed volume for each oxide, which the added thickness mostly repeats.", "note": "This is one small glass. Its step scatters from glass to glass by 0.6 to 1.2 V, depending on the layer, so only the mean of many is a prediction. A state's shares are as the DFT code divides it among the atoms, and another division would give other shares.", "zero_of_the_shifts": "The blank only adds HfO₂ to HfO₂, which should shift nothing, yet its vacuum step lies 0.26 ± 0.05 V from that of the stack with no layer, for an unknown cause. So the zero of these shifts is unsure by about that much, and those from the blank were mostly more negative than the measured ones. This layer's mean shift is negative from the blank and positive from the stack with no layer, so the calculation doesn't show which way it moves a threshold.", "threshold_shift_of_all_cells_V": {"mean": -0.221, "standard_error": 0.071, "cells": 128, "mean_from_the_stack_with_no_layer": 0.044}, "r2SCAN": {"vacuum_step_hafnia_less_silica_eV": 0.351, "slab_gap_eV": 2.708, "highest_filled_state_shares": {"O": 0.95, "Si": 0.0, "Hf": 0.05, "Lu": 0.0, "Ti": 0.0}, "lowest_empty_state_shares": {"O": 0.21, "Si": 0.01, "Hf": 0.04, "Lu": 0.01, "Ti": 0.73}, "threshold_shift_V": -1.977, "largest_force_left_eV_per_angstrom": 0.089, "dopants": {"Lu": {"effective_coordination_number": 4.7, "oxygen_bond_angstrom": 2.193, "share_of_its_oxygens_on_Si": 0.62, "share_of_its_oxygens_on_Hf": 0.46}, "Ti": {"effective_coordination_number": 5.17, "oxygen_bond_angstrom": 1.916, "share_of_its_oxygens_on_Si": 0.36, "share_of_its_oxygens_on_Hf": 0.73}}, "Si_O_Si_bridges": 37, "oxygens_on_one_Si": 22, "O_O_bonds": 0}, "structure_from_the_learned_potentials": {"cell_angstrom": [10.5, 10.5, 29.0], "elements": "O O O Si O Si Si Si O O O O O O Si O Si Si O O O O O O Si O Si O O Si Si Si O Si O O O Si Si O O O O O O O O Si O O O Si O Si O O O O O O Si O Si O Si O Si O Si O Si O O O O O O O Hf O O O O O O Hf Hf Hf O Hf O Hf O O Hf O O O O O O O O O O Hf O O Hf O O O O Hf O Hf Hf O O O O Hf O Hf O O Hf O O O Hf Hf O O Hf Hf Hf Hf O Hf Hf O O Hf O Lu O Ti Lu O O O O O O O O Lu Lu Lu O Lu Ti O O", "tags": "101000111111111001111000110001010101111100111011101011100000001001110000112112112122122211111222121211211222112211112222212112211111212222212221111111111111111111111", "positions_angstrom": [[5.689, 9.946, 12.527], [4.009, 0.845, 5.71], [1.488, 1.661, 12.183], [4.506, 9.771, 5.825], [3.148, 3.468, 6.178], [2.521, 4.906, 6.774], [3.321, 4.97, 9.715], [9.243, 2.927, 9.223], [3.703, 0.2, 15.447], [9.854, 6.434, 11.256], [10.222, 10.405, 11.962], [9.952, 5.419, 15.293], [1.94, 5.463, 10.483], [8.318, 8.369, 12.476], [6.904, 2.794, 11.046], [4.399, 2.02, 8.071], [7.486, 9.611, 6.017], [4.398, 2.281, 9.649], [6.608, 3.581, 12.394], [4.316, 1.031, 10.688], [8.568, 7.597, 15.824], [7.993, 0.663, 5.876], [10.472, 0.589, 6.26], [8.596, 8.468, 5.603], [5.636, 0.14, 11.101], [7.16, 6.686, 10.799], [9.773, 7.464, 6.158], [3.448, 8.718, 5.114], [9.188, 4.302, 8.288], [2.826, 9.554, 16.306], [3.411, 1.947, 6.773], [8.55, 7.51, 11.164], [0.634, 7.739, 5.269], [10.46, 1.496, 11.648], [2.069, 1.305, 7.431], [1.508, 9.224, 15.511], [1.691, 7.186, 12.37], [9.143, 6.287, 16.513], [0.963, 6.753, 11.023], [8.209, 3.373, 10.36], [2.666, 6.396, 6.066], [0.243, 10.16, 8.656], [8.962, 8.506, 9.921], [3.233, 3.357, 10.145], [9.263, 2.133, 12.582], [9.349, 5.873, 6.086], [5.922, 9.751, 9.799], [1.044, 5.069, 14.939], [1.038, 7.911, 9.893], [8.902, 1.745, 8.154], [5.804, 2.981, 9.891], [9.834, 4.478, 6.799], [4.79, 5.429, 10.159], [10.294, 1.318, 15.609], [10.44, 2.285, 10.163], [1.863, 9.152, 6.954], [10.144, 7.732, 7.735], [6.03, 9.548, 5.244], [9.42, 3.087, 5.994], [0.948, 4.583, 6.948], [9.185, 1.55, 6.554], [3.348, 5.159, 8.132], [5.613, 6.826, 10.295], [7.209, 9.273, 7.58], [2.166, 7.961, 5.84], [6.959, 1.151, 11.302], [10.329, 8.628, 9.064], [9.269, 2.593, 15.435], [1.078, 0.036, 7.316], [4.611, 9.432, 7.423], [5.838, 8.989, 8.378], [5.655, 7.423, 8.766], [3.199, 0.804, 19.983], [8.264, 0.872, 20.135], [1.727, 4.44, 23.833], [8.285, 4.848, 19.781], [3.326, 4.201, 19.764], [4.166, 0.931, 23.883], [7.391, 9.509, 19.733], [5.833, 4.338, 20.295], [1.762, 2.694, 21.877], [0.048, 0.97, 17.148], [1.726, 0.94, 23.83], [6.979, 7.935, 23.834], [6.25, 9.459, 18.071], [5.604, 4.434, 22.36], [0.355, 4.437, 22.358], [8.272, 6.183, 23.458], [8.799, 2.555, 18.362], [4.219, 2.434, 19.364], [7.063, 4.103, 14.782], [6.672, 6.053, 19.604], [4.064, 8.37, 16.278], [4.169, 4.433, 23.884], [5.603, 0.932, 22.361], [9.416, 0.936, 23.886], [3.867, 5.221, 12.758], [1.764, 9.685, 21.876], [3.249, 9.057, 13.244], [9.419, 4.435, 23.883], [0.633, 4.922, 20.086], [5.784, 7.978, 20.206], [9.735, 2.688, 22.068], [2.166, 6.248, 14.957], [2.695, 6.334, 17.851], [8.27, 9.683, 23.459], [9.74, 9.688, 22.07], [4.487, 2.683, 22.07], [4.592, 8.301, 18.507], [5.348, 6.536, 17.984], [7.014, 6.186, 21.875], [9.738, 6.186, 22.064], [10.232, 6.533, 17.673], [3.003, 2.482, 15.725], [0.504, 7.838, 20.231], [7.325, 2.736, 19.823], [8.269, 2.685, 23.461], [4.488, 9.682, 22.068], [7.015, 9.68, 21.877], [6.978, 4.437, 23.831], [1.728, 7.934, 23.827], [4.964, 9.305, 14.384], [1.764, 6.182, 21.871], [2.4, 5.871, 19.826], [3.176, 7.992, 19.923], [4.489, 6.183, 22.068], [0.352, 0.939, 22.36], [5.768, 1.272, 20.228], [0.464, 0.626, 20.072], [2.79, 9.65, 17.909], [3.732, 6.223, 16.251], [2.032, 9.791, 19.847], [9.42, 7.933, 23.88], [8.908, 9.804, 18.339], [0.355, 7.934, 22.355], [5.607, 7.932, 22.361], [3.019, 6.182, 23.456], [3.018, 2.684, 23.459], [4.168, 7.932, 23.884], [9.783, 6.333, 19.571], [3.02, 9.682, 23.458], [7.012, 2.683, 21.878], [6.975, 0.934, 23.831], [5.244, 4.2, 13.857], [3.879, 2.721, 13.764], [7.572, 3.444, 16.775], [7.945, 5.417, 17.165], [3.564, 7.196, 12.801], [8.928, 3.848, 13.755], [4.836, 7.212, 14.218], [8.149, 7.572, 19.633], [4.622, 7.593, 11.34], [3.48, 2.179, 17.529], [6.784, 9.997, 14.848], [1.658, 3.927, 15.904], [6.109, 2.87, 18.198], [1.28, 1.464, 14.902], [8.142, 9.447, 16.389], [2.388, 3.557, 12.37], [8.183, 10.349, 13.061], [4.392, 4.384, 15.709], [1.374, 10.132, 13.585], [9.666, 0.953, 18.822], [9.545, 0.039, 14.837], [0.752, 4.397, 13.452]]}, "structure_after_r2SCAN": {"cell_angstrom": [10.5, 10.5, 29.0], "elements": "O O O Si O Si Si Si O O O O O O Si O Si Si O O O O O O Si O Si O O Si Si Si O Si O O O Si Si O O O O O O O O Si O O O Si O Si O O O O O O Si O Si O Si O Si O Si O Si O O O O O O O Hf O O O O O O Hf Hf Hf O Hf O Hf O O Hf O O O O O O O O O O Hf O O Hf O O O O Hf O Hf Hf O O O O Hf O Hf O O Hf O O O Hf Hf O O Hf Hf Hf Hf O Hf Hf O O Hf O Lu O Ti Lu O O O O O O O O Lu Lu Lu O Lu Ti O O", "tags": "101000111111111001111000110001010101111100111011101011100000001001110000112112112122122211111222121211211222112211112222212112211111212222212221111111111111111111111", "positions_angstrom": [[5.905, 10.044, 12.467], [4.009, 0.845, 5.71], [1.724, 1.886, 12.03], [4.506, 9.771, 5.825], [3.148, 3.468, 6.178], [2.521, 4.906, 6.774], [3.377, 5.045, 9.727], [9.268, 2.943, 9.212], [3.878, 0.618, 15.302], [9.934, 6.506, 11.383], [10.337, 10.725, 12.033], [10.399, 6.074, 15.188], [2.013, 5.534, 10.523], [8.453, 8.514, 12.499], [6.941, 2.9, 10.984], [4.399, 2.02, 8.071], [7.486, 9.611, 6.017], [4.495, 2.359, 9.63], [6.419, 3.638, 12.269], [4.472, 1.146, 10.713], [9.0, 8.299, 15.672], [7.993, 0.663, 5.876], [10.472, 0.589, 6.26], [8.596, 8.468, 5.603], [5.796, 0.235, 11.051], [7.204, 6.78, 10.873], [9.773, 7.464, 6.158], [3.448, 8.718, 5.114], [9.188, 4.302, 8.288], [3.038, 10.023, 16.242], [3.411, 1.947, 6.773], [8.614, 7.589, 11.224], [0.634, 7.739, 5.269], [10.655, 1.782, 11.617], [2.069, 1.305, 7.431], [1.689, 9.679, 15.504], [1.829, 7.41, 12.331], [9.552, 6.969, 16.354], [1.055, 6.833, 11.073], [8.298, 3.455, 10.383], [2.666, 6.396, 6.066], [0.243, 10.16, 8.656], [9.002, 8.524, 9.936], [3.358, 3.439, 10.161], [9.623, 2.64, 12.533], [9.349, 5.873, 6.086], [5.976, 9.81, 9.757], [1.455, 5.587, 14.885], [1.064, 7.911, 9.862], [8.902, 1.745, 8.154], [5.94, 3.026, 9.721], [9.834, 4.478, 6.799], [4.841, 5.508, 10.17], [10.574, 1.905, 15.513], [10.542, 2.361, 10.052], [1.863, 9.152, 6.954], [10.144, 7.732, 7.735], [6.03, 9.548, 5.244], [9.42, 3.087, 5.994], [0.948, 4.583, 6.948], [9.185, 1.55, 6.554], [3.348, 5.159, 8.132], [5.647, 6.912, 10.343], [7.209, 9.273, 7.58], [2.166, 7.961, 5.84], [7.123, 1.254, 11.224], [10.349, 8.629, 9.061], [9.62, 3.229, 15.344], [1.078, 0.036, 7.316], [4.611, 9.432, 7.423], [5.838, 8.989, 8.378], [5.655, 7.423, 8.766], [3.685, 1.36, 19.869], [8.74, 1.707, 20.074], [2.18, 5.234, 23.754], [8.714, 5.704, 19.628], [3.764, 4.778, 19.663], [4.619, 1.724, 23.804], [7.759, 10.396, 19.662], [6.294, 5.147, 20.212], [2.215, 3.487, 21.797], [0.51, 1.709, 17.044], [2.179, 1.734, 23.75], [7.432, 8.728, 23.755], [6.618, 10.221, 17.955], [6.057, 5.228, 22.281], [0.808, 5.23, 22.278], [8.725, 6.977, 23.378], [9.213, 3.361, 18.239], [4.65, 3.008, 19.267], [7.435, 4.668, 14.493], [7.089, 6.876, 19.587], [4.288, 8.857, 16.242], [4.622, 5.226, 23.805], [6.056, 1.726, 22.282], [9.87, 1.729, 23.806], [4.045, 5.507, 12.749], [2.217, 10.478, 21.796], [3.42, 9.319, 13.246], [9.872, 5.228, 23.804], [1.048, 5.723, 20.013], [6.177, 8.81, 20.116], [10.188, 3.481, 21.988], [2.635, 6.716, 14.829], [2.956, 6.742, 17.747], [8.723, 10.476, 23.38], [10.193, 10.482, 21.991], [4.94, 3.476, 21.991], [4.969, 9.07, 18.43], [5.669, 7.255, 17.943], [7.467, 6.979, 21.795], [10.191, 6.979, 21.985], [10.569, 7.26, 17.568], [3.263, 2.911, 15.719], [0.894, 8.713, 20.141], [7.774, 3.556, 19.73], [8.722, 3.478, 23.381], [4.942, 10.475, 21.988], [7.468, 10.473, 21.797], [7.431, 5.23, 23.751], [2.181, 8.727, 23.748], [5.158, 9.608, 14.344], [2.218, 6.975, 21.792], [2.879, 6.472, 19.748], [3.559, 8.605, 19.775], [4.942, 6.976, 21.988], [0.806, 1.732, 22.281], [6.259, 1.953, 20.136], [0.91, 1.392, 19.946], [3.091, 10.274, 17.818], [4.177, 6.681, 16.303], [2.361, 10.436, 19.762], [9.873, 8.727, 23.801], [9.244, 10.66, 18.23], [0.809, 8.728, 22.276], [6.06, 8.726, 22.281], [3.473, 6.976, 23.377], [3.472, 3.478, 23.38], [4.622, 8.726, 23.805], [10.208, 7.168, 19.482], [3.473, 10.475, 23.379], [7.465, 3.477, 21.798], [7.429, 1.727, 23.751], [5.516, 4.624, 13.826], [4.152, 3.087, 13.856], [7.932, 4.116, 16.61], [8.311, 6.093, 16.9], [3.661, 7.419, 12.912], [9.388, 4.416, 13.616], [5.108, 7.535, 14.241], [8.554, 8.414, 19.525], [4.69, 7.735, 11.352], [3.957, 2.641, 17.447], [6.966, 10.353, 14.784], [2.0, 4.437, 15.877], [6.532, 3.578, 18.132], [1.525, 1.971, 14.714], [8.35, 10.062, 16.392], [2.672, 3.739, 12.447], [8.338, 10.523, 13.051], [4.782, 4.832, 15.71], [1.624, 10.524, 13.564], [10.095, 1.758, 18.717], [9.688, 0.645, 14.885], [1.139, 4.831, 13.435]]}, "run_times": ["melt and quench of 2 cells with the learned potential PET-MAD, 64 runs (165 atoms): 2,186 to 5,502 s each on 4 vCPUs (AMD EPYC, Intel Xeon).", "r²SCAN relaxation, 128 runs (165 atoms): 105 to 862 s each on 16 vCPUs (AMD EPYC, Intel Xeon).", "HSE06 single point, 4 runs (165 atoms): 472 to 562 s each on 16 vCPUs (AMD EPYC)."]}